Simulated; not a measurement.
{"formula": "AgHgBr2Cl", "space_group": "P2_1/m", "property": "relaxed structure and formation energy", "method": {"name": "r²SCAN+rVV10", "program": "dft", "known_error": "On layered crystals in our tests, it missed measured formation enthalpies by 0.08 eV per atom and volumes by 1.9% on average. Its competing phases and elements may have used any of our builds. Put on one zero, their energies agreed within 0.13 meV per atom in nine of ten, but about one magnetic run in fifty ended in another state."}, "notes": ["DFT took every step of the relaxation. No distortion of lower symmetry was looked for, except any that an order of spins or orbitals brings, so the crystal may be unstable against one.", "The values with spin–orbit coupling rest on a further run, with no atom moved. All the others leave it out.", "The hull is built from a list of measured and predicted phases of these elements, in the same method. Most of those were relaxed by a learned potential and then loosely by DFT, which in a few left the potential's cell as it was.", "In our tests the cohesive energies of 22 transition metals missed by 0.4 eV per atom on average, and a compound carries its elements' errors in proportion.", "A label such as Br1 counts that element's sites, in the structure's order.", "Our list of phases has no other structure of this formula, so none was compared.", "r²SCAN+rVV10 puts Cu's and Ag's filled d levels too high, so such a compound's gap is typically 1 to 2 eV too narrow, and can close."], "values": {"formation_energy_eV_per_atom": -0.538, "energy_above_hull_meV_per_atom": 56, "cohesive_energy_eV_per_atom": 2.18, "band_gap_eV": 0.95, "gap_is_direct": true, "least_direct_gap_eV": 0.95, "density_g_per_cm3": 6.06, "volume_Å3_per_atom": 27.63, "magnetic_order": "none", "formation_energy_with_spin_orbit_eV_per_atom": -0.532, "band_gap_with_spin_orbit_eV": 0.94, "least_direct_gap_with_spin_orbit_eV": 0.94, "dimensions_of_bonding": 2, "is_polar": false, "nearest_neighbours_Å": {"Hg–Cl": 2.37, "Hg–Br": 2.47, "Ag–Br": 2.7}, "neighbours": {"Ag": "4 Br (2 at 2.70, 1 at 2.72 and 1 at 3.03 Å), 2 Ag at 2.98 Å and 1 Cl at 3.03 Å", "Hg": "3 Cl (1 at 2.37 and 2 at 3.07 Å) and 3 Br (1 at 2.47 and 2 at 3.22 Å)", "Br1": "3 Hg (1 at 2.47 and 2 at 3.22 Å) and 1 Ag at 3.03 Å", "Br2": "3 Ag (2 at 2.70 and 1 at 2.72 Å)", "Cl": "3 Hg (1 at 2.37 and 2 at 3.07 Å) and 1 Ag at 3.03 Å"}, "lowest_mixture_of_other_formulas": [{"formula": "HgBr2", "space_group": "Cmc2_1", "share_of_atoms": 0.6, "formation_energy_eV_per_atom": -0.542, "structure_is_from": "the Materials Project"}, {"formula": "AgCl", "space_group": "Fm-3m", "share_of_atoms": 0.4, "formation_energy_eV_per_atom": -0.673, "structure_is_from": "the Materials Project"}], "energy_above_that_mixture_meV_per_atom": 56, "lower_form_from_a_second_start": {"space_group": "P2_1/m", "cell": {"a": 5.745, "b": 5.446, "c": 9.256, "beta": 108.4}, "sites": [["Ag", "2e", 0.2578, 0.25, 0.5177], ["Hg", "2e", 0.7494, 0.25, 0.0045], ["Br", "2e", 0.1671, 0.25, 0.1815], ["Br", "2e", 0.7425, 0.25, 0.4844], ["Cl", "2e", 0.3467, 0.25, 0.838]]}}, "structure": {"cell": {"a": 6.417, "b": 4.942, "c": 9.396, "beta": 112}, "sites": [["Ag", "2e", 0.1291, 0.25, 0.4976], ["Hg", "2e", 0.7457, 0.25, 0.001], ["Br", "2e", 0.1433, 0.25, 0.1794], ["Br", "2e", 0.6911, 0.25, 0.4685], ["Cl", "2e", 0.3586, 0.25, 0.8442]], "relaxed_in": "r²SCAN+rVV10", "before_relaxation": {"source": "a calculated one from the Alexandria database", "space_group": "P2_1/m", "cell": {"a": 6.938, "b": 4.739, "c": 10.333, "beta": 105.87}, "sites": [["Ag", "2e", 0.1089, 0.25, 0.4678], ["Hg", "2e", 0.7457, 0.25, 0.0128], ["Br", "2e", 0.0895, 0.25, 0.1697], ["Br", "2e", 0.7083, 0.25, 0.4682], ["Cl", "2e", 0.4236, 0.25, 0.8554]]}}, "notes_on_the_results": {"notes": ["Through its 4 Br and 1 Cl, Ag shares edges with 2 Ag, and corners with 2 Ag (Ag–Br–Ag 133°) and 6 Hg. Through its 3 Br and 3 Cl, Hg shares edges with 6 Hg, and corners with 6 Ag.", "The strongest bonds, judged by their lengths, form layers, and the shortest contact between those is Hg–Br at 3.22 Å.", "Started from a learned potential's guess instead, DFT relaxes the crystal into another form, with space group P2_1/m and 27.48 Å³ per atom, which is 3 meV per atom lower.", "Neighbours in that form: Ag has 5 Br at 2.72 to 2.99 Å and 1 Cl at 2.85 Å [AgBr₅Cl octahedron, angles 75 to 104°]. Hg has 3 Cl (1 at 2.34 and 2 at 3.22 Å) and 3 Br (1 at 2.44 and 2 at 3.34 Å). Br1 has 3 Hg (1 at 2.44 and 2 at 3.34 Å) and 1 Ag at 2.99 Å. Br2 has 4 Ag (2 at 2.72, 1 at 2.88 and 1 at 2.90 Å). Cl has 3 Hg (1 at 2.34 and 2 at 3.22 Å) and 1 Ag at 2.85 Å. The shortest Hg–Hg distance is 3.93 Å and Ag–Ag 3.96 Å.", "The other values and the later notes are of the crystal, and not of that form.", "The formation energy is relative to fcc Ag, solid Hg, solid Br₂ and Cl₂ molecules.", "No lower state came from starting with parallel or opposed spins.", "The band gap is direct, at Γ. The valence bands are as high at the zone-boundary point k = (0, 0, 0.5), to within 0.01 eV. Here k is in the reciprocal axes of the conventional cell."]}, "run_times": {"relaxation_and_ground_state": ["The learned potential PET-MAD, first guess at the structure, which DFT may not use (10 atoms): 12 s on 4 vCPUs (AMD EPYC).", "r²SCAN+rVV10 single point, 8 runs (10 atoms): from 8 s (48 k-points, light settings) to 21 s (50 k-points, spin-polarised, light settings) on 4 vCPUs (Intel Xeon), summing to 1.9 min.", "r²SCAN+rVV10 single point, 5 runs: from 11 s (10 atoms, 192 k-points) to 20 s (20 atoms, 24 k-points, spin-polarised, light settings) on 16 vCPUs (Intel Xeon), summing to 72 s.", "r²SCAN+rVV10 relaxation, 6 runs (10 atoms): from 5 s (36 k-points, 6 steps) to 20 s (72 k-points, 6 steps) on 16 vCPUs, summing to 73 s.", "r²SCAN+rVV10 single point with band energies, 2 runs (10 atoms, 96 k-points): 10 s (bands at 22 k-points) and 14 s (bands at 163 k-points) on 16 vCPUs (Intel Xeon).", "r²SCAN+rVV10+SOC single point with band energies (10 atoms, 50 k-points, bands at 14 k-points): 21 s on 16 vCPUs (Intel Xeon).", "Together these used 59 vCPU-minutes."]}}